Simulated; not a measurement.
{"formula": "YbVF6", "space_group": "R-3", "property": "a calculation that gave no result", "of": {"calculation": "relaxation and ground state"}, "method": {"name": "r²SCAN+U (U = 1 eV on V)", "program": "dft"}, "structure": {"cell": {"a": 5.336, "c": 14.158}, "sites": [["Yb", "3a", 0, 0, 0], ["V", "3b", 0, 0, 0.5], ["F", "18f", 0.023, 0.392, 0.2455]], "relaxed_in": null, "starting_structure": "a guess, made by putting other elements into another crystal's structure, and relaxing or resizing it with learned potentials"}, "notes_on_the_results": {"notes": ["The electrons settled in another state when the bands were calculated."]}, "run_times": {"relaxation_and_ground_state": ["The learned potential PET-OMat, first guess at the structure, which DFT may not use (8 atoms): 7 s on 4 vCPUs (AMD EPYC).", "r²SCAN+U single point, 29 runs: from 15 s (8 atoms, 162 k-points, light settings) to 10 min (16 atoms, 24 k-points, spin-polarised, light settings) on 4 vCPUs, summing to 2.1 h.", "r²SCAN+U single point, 34 runs (spin-polarised): from 17 s (8 atoms, 180 k-points, light settings) to 18 min (16 atoms, 150 k-points) on 16 vCPUs, summing to 2.5 h.", "r²SCAN+U single point, 3 runs (spin-polarised): from 4.2 min (32 atoms, 64 k-points, light settings) to 31 min (16 atoms, 405 k-points) on 32 vCPUs, summing to 41 min.", "r²SCAN+U search for the lowest filling of the orbitals, 5 runs (spin-polarised, light settings): from 98 s (8 atoms, 25 k-points) to 3.2 min (16 atoms, 12 k-points) on 4 vCPUs (Intel Xeon), summing to 11 min.", "r²SCAN+U relaxation, 15 runs (spin-polarised): from 55 s (8 atoms, 9×9×9 k-mesh, 2 steps) to 62 min (16 atoms, 80 k-points, 11 steps) on 16 vCPUs, summing to 4.4 h.", "r²SCAN+U relaxation, 8 runs (spin-polarised): from 19 min (16 atoms, 168 k-points, 10 steps) to 89 min (8 atoms, 810 k-points, 27 steps) on 32 vCPUs, summing to 6.5 h.", "r²SCAN+U relaxation, with its SCF unconverged, 18 runs (spin-polarised): from 26 s (8 atoms, 5×5×5 k-mesh) to 14 min (16 atoms, 405 k-points) on 16 vCPUs, summing to 70 min.", "r²SCAN+U single point, with its SCF unconverged (16 atoms, 405 k-points, spin-polarised): 10 min on 16 vCPUs (Intel Xeon).", "r²SCAN+U single point with band energies, with its SCF unconverged, 6 runs (16 atoms, 405 k-points, bands at 456 k-points, spin-polarised): 8.6 to 24 min each on 16 vCPUs, summing to 93 min.", "r²SCAN+U single point with band energies, 3 runs (16 atoms, 405 k-points, bands at 456 k-points, spin-polarised): 19 to 31 min each on 32 vCPUs (Intel Xeon), summing to 76 min.", "Together these used 437 vCPU-hours."]}}